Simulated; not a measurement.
{"formula": "Au8Ga2Sn", "space_group": "C2/m", "property": "electric field gradients and quadrupole couplings", "method": {"name": "r²SCAN", "program": "dft", "known_error": "These runs use's own PAW data, which differ from the ground state's."}, "notes": ["The gradients are for atoms at rest. Vzz is the tensor's principal value of largest size. A coupling is the size of eQVzz/h, for the isotope's tabulated quadrupole moment Q (Stone, IAEA, INDC(NDS)-0833, 2021). A site's number counts its element's sites in the structure's order.", "Spin–orbit coupling is left out, which can move the gradients at and beside Au and Sn. In our tests it moved some heavy elements' by next to nothing, and Bi's in Bi₂Se₃ by over half."], "caution": "Some of these results are doubtful; see the notes after them.", "values": {"sites": {"Au1": {"Vzz_1e21_V_per_m2": -13.8, "asymmetry": 0.04, "Vzz_axis": "towards a neighbouring Au", "isotope": "197Au", "quadrupole_coupling_size_MHz": 183, "highest_NQR_line_MHz": 91.3}, "Au2": {"Vzz_1e21_V_per_m2": -26.5, "asymmetry": 0.2, "Vzz_axis": "towards a neighbouring Au", "isotope": "197Au", "quadrupole_coupling_size_MHz": 350, "highest_NQR_line_MHz": 176}, "Au3": {"Vzz_1e21_V_per_m2": -13.5, "asymmetry": 0.19, "Vzz_axis": "at 50° to its shortest bond (to Ga)", "isotope": "197Au", "quadrupole_coupling_size_MHz": 179, "highest_NQR_line_MHz": 89.8}, "Au4": {"Vzz_1e21_V_per_m2": -7.04, "asymmetry": 0.17, "Vzz_axis": "at 49° to its shortest bond (to Ga)", "isotope": "197Au", "quadrupole_coupling_size_MHz": 93.2, "highest_NQR_line_MHz": 46.8}, "Ga": {"Vzz_1e21_V_per_m2": -2.69, "asymmetry": 0.6, "isotope": "69Ga", "quadrupole_coupling_size_MHz": 11.1, "highest_NQR_line_MHz": 5.89}, "Sn": {"Vzz_1e21_V_per_m2": -9.82, "asymmetry": 0.26}}}, "structure": {"cell": {"a": 17.792, "b": 3.626, "c": 6.766, "beta": 77.03}, "sites": [["Au", "4i", 0.0665, 0, 0.3452], ["Au", "4i", 0.1692, 0, 0.9774], ["Au", "4i", 0.3096, 0, 0.6869], ["Au", "4i", 0.44, 0, 0.3188], ["Ga", "4i", 0.2967, 0, 0.3083], ["Sn", "2a", 0, 0, 0]], "relaxed_in": "r²SCAN", "starting_structure": "a calculated one from the Alexandria database"}, "ground_state": {"method": "r²SCAN", "program": "dft", "energy_above_hull_meV_per_atom": 34, "magnetic_order": "none"}, "notes_on_the_results": {"notes": ["At Au4, a coarser mesh of k-points changes the gradient by 7%.", "By Löwdin's projections in the DFT code, Au1's d orbitals hold 9.73 electrons, and dxy + dx²−y² − (dxz + dyz)/2 − dz² is +0.03, with z along the axis of Vzz; Au2's d orbitals hold 9.69 electrons, and dxy + dx²−y² − (dxz + dyz)/2 − dz² is +0.05, with z along the axis of Vzz; Au3's d orbitals hold 9.64 electrons, and dxy + dx²−y² − (dxz + dyz)/2 − dz² is +0.01, with z along the axis of Vzz. These counts move charge from anions to cations, so they compare only between sites with like neighbours, and to about 0.03 electron. A positive imbalance makes Vzz more positive, but uneven p orbitals, which aren't counted, often outweigh it.", "The gradient at Au1, Au2, Au3 and Au4 is less sure than the known error says. Those of linear gold(I) were 11 to 38% too small, and those of square-planar gold(III) up to 1.9 mm/s off, most of all where the measured one is near zero.", "At Ga and Sn, a coarser mesh of k-points may change the gradient by up to a quarter, or by 0.04 × 10²¹ V/m² where it is small.", "The remaining notes are on the crystal's structure and ground state.", "The crystal's relaxation moved far from the starting structure."]}, "run_times": {"this_property": ["r²SCAN single point with electric field gradients (11 atoms, 864 k-points): 34 s on 16 vCPUs (Intel Xeon).", "r²SCAN single point with electric field gradients on a coarser k-mesh as a check (11 atoms, 450 k-points): 84 s on 4 vCPUs (Intel Xeon).", "r²SCAN single point (11 atoms, 450 k-points): 20 s on 16 vCPUs (AMD EPYC).", "Together these used 20 vCPU-minutes."]}}